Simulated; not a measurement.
{"formula": "Rb2ScSi4O10F", "space_group": "I4/m", "property": "effective masses", "method": {"name": "r²SCAN without spin–orbit coupling or phonons, as the bare bands' conductivity masses, averaged over each edge's carriers at 300 K", "program": "The DFT code and BoltzTraP2 26.3.1", "known_error": "We have no test on bands as narrow as its holes', whose masses depend strongly on the functional, and whose real carriers often hop as small polarons, while in our tests the electrons' masses of 12 semiconductors were 8% off HSE06's."}, "notes": ["A carrier's mass is the harmonic mean over directions.", "The distance to the next band is the least at one k-point, among the states within 0.1 eV of the edge.", "Coordinates of k are in the reciprocal axes of the conventional cell.", "The remaining notes are on the crystal's structure and ground state.", "The gap in r²SCAN is typically 20 to 30% too narrow, by our tests."], "structure": {"cell": {"a": 11.3, "c": 8.328}, "sites": [["Rb", "8h", 0.1866, 0.191, 0], ["Sc", "4e", 0, 0, 0.2572], ["Si", "16i", 0.009, 0.6863, 0.3097], ["O", "8h", 0.1794, 0.4582, 0], ["O", "16i", 0.0006, 0.8164, 0.2415], ["O", "16i", 0.1156, 0.3849, 0.284], ["F", "2a", 0, 0, 0], ["F", "2b", 0, 0, 0.5]], "relaxed_in": "r²SCAN", "starting_structure": "a measured one from the Crystallography Open Database"}, "values": {"electron_mass_mₑ": 0.52, "electron_masses_by_direction_mₑ": {"in the ab plane": 0.53, "along c": 0.5}, "electron_density_of_states_mass_mₑ": 0.51, "effective_density_of_conduction_states_at_300_K_per_cm3": 9.2e+18, "conduction_bottom_at": "Γ", "distance_to_the_next_conduction_band_eV": 0.26, "hole_mass_mₑ": 4.2, "hole_masses_by_direction_mₑ": {"in the ab plane": 3.0, "along c": 22}, "hole_density_of_states_mass_mₑ": 5.5, "effective_density_of_valence_states_at_300_K_per_cm3": 3.2e+20, "valence_top_at": "zone-boundary point k = (1, 0, 0)", "distance_to_the_next_valence_band_eV": 0.0}, "ground_state": {"method": "r²SCAN", "program": "dft", "energy_above_hull_meV_per_atom": 0, "magnetic_order": "none"}, "run_times": {"this_property": ["r²SCAN single point with band energies, 5 runs (36 atoms, 3×3×3 k-mesh): from 9 s (bands at 18 k-points) to 52 s (bands at 320 k-points) on 16 vCPUs (AMD EPYC), summing to 2.9 min.", "r²SCAN single point with band energies (36 atoms, 3×3×3 k-mesh, bands at 3 k-points): 17 s on 4 vCPUs (AMD EPYC).", "BoltzTraP2, band interpolation and Boltzmann transport (36 atoms, 10 bands, 320 irreducible k-points): 7 s on 4 vCPUs (Intel Xeon).", "Together these used 48 vCPU-minutes."]}}